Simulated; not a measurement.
{"formula": "MoMnRh2", "space_group": "I4/mmm", "property": "relaxed structure and formation energy", "method": {"name": "r²SCAN", "program": "dft", "known_error": "On magnetic metals in our tests, it missed measured formation enthalpies by 0.08 eV per atom and volumes by 2% on average. Its competing phases and elements may have used any of our builds. Put on one zero, their energies agreed within 0.13 meV per atom in nine of ten, but about one magnetic run in fifty ended in another state."}, "notes": ["A learned potential took the relaxation's first steps, and DFT finished it. No distortion of lower symmetry was looked for, except any that an order of spins or orbitals brings, so the crystal may be unstable against one.", "The hull is built from a list of measured and predicted phases of these elements, in the same method. Most of those were relaxed by a learned potential and then loosely by DFT, which in a few left the potential's cell as it was.", "In our tests the cohesive energies of 22 transition metals missed by 0.4 eV per atom on average, and a compound carries its elements' errors in proportion.", "The states at the Fermi level are averaged over about 0.1 eV.", "The formation energy is relative to bcc Mo, antiferromagnetic δ-Mn (lower in r²SCAN than its usual form) and fcc Rh.", "Our list of phases has no other structure of this formula, so none was compared.", "r²SCAN can give a metal moments that are too large, or that the real one lacks, and can choose the wrong order."], "values": {"formation_energy_eV_per_atom": -0.244, "energy_above_hull_meV_per_atom": 62, "cohesive_energy_eV_per_atom": 5.18, "band_gap_eV": 0.0, "states_at_fermi_level_per_eV_per_atom": 0.8, "unenhanced_sommerfeld_coefficient_mJ_per_K2_per_mol_of_atoms": 1.89, "density_g_per_cm3": 10.49, "volume_Å3_per_atom": 14.12, "magnetic_order": "antiferromagnetic", "kind_of_order_is_decided_in_this_method": true, "net_moment_μB_per_formula_unit": 0.0, "dimensions_of_bonding": 3, "is_polar": false, "nearest_neighbours_Å": {"Mn–Rh": 2.7, "Mo–Rh": 2.7}, "neighbours": {"Mo": "8 Rh at 2.70 Å and 4 Mn at 2.75 Å [cuboctahedron]", "Mn": "8 Rh at 2.70 Å and 4 Mo at 2.75 Å [cuboctahedron]", "Rh": "4 Mo at 2.70 Å, 4 Mn at 2.70 Å and 4 Rh at 2.75 Å [cuboctahedron]"}, "shortest_distances_of_other_pairs_Å": {"Mo–Mo": 3.89, "Mn–Mn": 3.89}, "lowest_mixture_of_other_formulas": [{"formula": "MnRh", "space_group": "Pm-3m", "share_of_atoms": 0.5, "formation_energy_eV_per_atom": -0.42, "structure_is_from": "the Materials Project"}, {"formula": "MoRh2", "space_group": "Pnma", "share_of_atoms": 0.375, "formation_energy_eV_per_atom": -0.256, "structure_is_from": "Alexandria"}, {"formula": "Mo", "share_of_atoms": 0.125}], "energy_above_that_mixture_meV_per_atom": 62}, "structure": {"cell": {"a": 3.889, "c": 7.471}, "sites": [["Mo", "2a", 0, 0, 0], ["Mn", "2b", 0, 0, 0.5], ["Rh", "4d", 0, 0.5, 0.25]], "relaxed_in": "r²SCAN", "before_relaxation": {"source": "a calculated one from the Alexandria database", "space_group": "I4/mmm", "cell": {"a": 3.878, "c": 7.56}, "sites": [["Mo", "2a", 0, 0, 0], ["Mn", "2b", 0, 0, 0.5], ["Rh", "4d", 0, 0.5, 0.25]]}}, "run_times": {"relaxation_and_ground_state": ["The learned potential PET-OMat, first guess at the structure, which DFT may not use (4 atoms): 9 s on 4 vCPUs (AMD EPYC).", "r²SCAN single point, 2 runs (4 atoms, spin-polarised): 8 s (147 k-points) and 14 s (600 k-points, light settings) on 4 vCPUs (AMD EPYC).", "r²SCAN relaxation (4 atoms, 800 k-points, spin-polarised, 6 steps): 19 s on 4 vCPUs (AMD EPYC).", "r²SCAN relaxation, 4 runs (spin-polarised): from 11 s (8 atoms, 384 k-points, 5 steps) to 28 s (16 atoms, 192 k-points, 5 steps) on 16 vCPUs (AMD EPYC), summing to 69 s.", "r²SCAN single point, 8 runs (spin-polarised): from 9 s (4 atoms, 600 k-points, light settings) to 32 s (8 atoms, 810 k-points) on 4 vCPUs (AMD EPYC), summing to 2.2 min.", "r²SCAN single point (16 atoms, 256 k-points, spin-polarised, light settings): 13 s on 16 vCPUs (AMD EPYC).", "r²SCAN single point with band energies (8 atoms, 810 k-points, bands at 175 k-points, spin-polarised): 16 s on 16 vCPUs (AMD EPYC).", "Together these used 38 vCPU-minutes."]}}